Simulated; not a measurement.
{"formula": "RbCaMnBr5", "space_group": "C2/c", "property": "magnetic ordering temperature, exchange couplings and magnons", "method": {"name": "r²SCAN+U+rVV10 (U = 1.7 eV on Mn) fit to collinear orders' energies, with a classical Monte Carlo", "program": "The DFT code and UppASD 6.0.2", "known_error": "On oxides and fluorides with a U it was mostly too low, and came within a quarter of the measured ordering temperature for 7 of 9 in our first test but only 1 of 11 in a second, where it gave 0.1 to 2 times the measured one, and it was far too high for a ferromagnetic iodide."}, "notes": ["These values belong to the calculated collinear order, which may well not be the real one, and another order would have others.", "The couplings are from the energies of collinear orders, with the relaxed crystal held. 13 runs were made, in cells of up to 32 atoms. The k-meshes have 8 to 27 points.", "The Curie–Weiss temperature is much rougher than an ordering temperature, and can have the wrong sign where couplings compete.", "With the same couplings, quantum spins S would have mean-field and Curie–Weiss temperatures (S + 1)/S times as large as these classical ones.", "With a U the couplings and magnons may still be too strong. Classical spins order too low, which can hide that in the temperature.", "The remaining notes are on the crystal's structure and ground state.", "In our tests on five chlorides and bromides, the gap in r²SCAN with a U was up to 1.5 eV too narrow.", "r²SCAN+U+rVV10 can choose the wrong magnetic order, or give one to a crystal that really has none."], "caution": "Some of these results are doubtful; see the notes after them.", "values": {"neel_temperature_K": null}, "structure": {"cell": {"a": 9.366, "b": 12.659, "c": 10.177, "beta": 112.15}, "sites": [["Rb", "4e", 0, 0.3501, 0.25], ["Ca", "4a", 0, 0, 0], ["Mn", "4e", 0, 0.6838, 0.25], ["Br", "4e", 0, 0.0868, 0.25], ["Br", "8f", 0.1216, 0.2075, 0.6142], ["Br", "8f", 0.1821, 0.4303, 0.9465]], "relaxed_in": "r²SCAN+U+rVV10 (U = 1.7 eV on Mn)", "starting_structure": "a calculated one from the Alexandria database"}, "ground_state": {"method": "r²SCAN+U+rVV10", "program": "dft", "energy_above_hull_meV_per_atom": 54, "magnetic_order": "antiferromagnetic", "kind_of_order_is_decided_in_this_method": false}, "notes_on_the_results": {"notes": ["The fit is too poor for any of the figures below to be given as a value. Such a misfit comes from couplings of more than two spins, from orbitals that are filled differently in different orders, or from longer couplings than could be fitted.", "They are fitted to E = −Σ J e·e over pairs of unit vectors, so a positive J favours parallel spins. There are 5 couplings, out to 9.4 Å, which take in those of longer bonds. Of the couplings, 3 are too small to tell from none, and taken as none. The fit misses the energies by 0.03 meV per spin, where those energies span 0.38 meV per spin. The spins are Mn 5.0 μB, by the orders' net moments.", "The chief couplings in meV, each with the first atom's number of such neighbours and how their spins lie: Mn–Mn −0.07 (4 at 7.87 Å, opposed), −0.05 (2 at 8.28 Å, opposed).", "All of one atom's couplings add up to: Mn +0.36 meV. In such a sum each counts as positive where it favours this order. In the model, parallel spins lie 0.36 meV per spin above this order, with the structure held.", "In the model this order is stable against every small turn, so no spiral, canting or other order lies lower.", "In a classical Monte Carlo (UppASD) it orders at 0.99 K, against 1.4 K in mean field. The Curie–Weiss temperature is −1.4 K for these classical spins.", "Magnons, by UppASD's linear spin-wave theory without anisotropy: their band is 0.14 meV wide, and long waves travel at 0.12 km/s in the fastest direction and 0.04 in the slowest.", "The remaining notes are on the crystal's structure and ground state.", "The magnetic order is undecided, since the lowest states are too close to rank with confidence.", "The gap depends on the order: in r²SCAN+U+rVV10 and on the same k-points, another state, with a net moment of 5.0 μB per formula unit, has a gap that is 0.26 eV narrower."]}, "run_times": {"this_property": ["r²SCAN+U+rVV10 single point, 13 runs (spin-polarised): from 9 s (16 atoms, 3×3×3 k-mesh) to 37 s (32 atoms, 12 k-points) on 16 vCPUs, summing to 4.9 min.", "UppASD, classical Heisenberg Monte Carlo temperature scan with the model's ground state and spin waves (4 spins and 12 couplings per cell, supercells of some thousands of spins): 17 s on 16 vCPUs (AMD EPYC).", "Together these used 83 vCPU-minutes."]}}